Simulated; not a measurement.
{"material": "amorphous Al₇₁Si₂₉ oxide", "family": "silicate glasses and oxynitrides", "design": {"base": "Al", "second": "Si", "second_percent": 29, "third": null, "third_percent": 0, "fourth": null, "fourth_percent": 0, "nitrogen": 0}, "nominal_atomic_percent": {"Al": 26.84, "O": 62.19, "Si": 10.96}, "method": "The learned potential PET-MAD-S 1.6 cooled 6 melts of about 100 atoms (starting temperature 3700 to 4300 K) at 81 to 94 K/ps, with its pressure corrected to DFT's, to 45% of their starting temperature, and then to 300 K in a few ps. r²SCAN+rVV10 then relaxed each glass's atoms and volume at 0 K. Springs kept the hot anions from pairing. So fast a quench leaves more disorder than a real glass has, and the composition may really crystallise or unmix. VASP then calculated the cells in r²SCAN+rVV10 at one k-point, without spin. A cell counts as relaxed if no force is over 0.15 eV/Å. A learned potential proposes how the ions follow a strain or a field, and directions in which it slides are pinned. That can leave one cell's modulus a fifth too high. The moduli are Voigt's averages, an upper bound. Neighbours are counted within 1.32 times the cation's usual distance to its three nearest anions, and their means are over the cations. The mean bond length averages each kind of bond's median. The formation energy is from the elements' crystals and molecules, whose runs had their own cutoff and k-meshes, with no correction. The electrons' responses are plain r²SCAN's. The spectrum is of independent electrons on a finer mesh, with the empty bands raised by HSE06's shift. Tauc's line is fitted where α is 30,000 to 200,000 per cm, and no gap is given where it ends well below the cells' lowest transitions. The index is at 633 nm, from ε∞ in a finite field, with that spectrum's dispersion.", "check_against_measurements": {"summary": "Against measurements on dense films and bulk glasses of oxides and oxynitrides, this method's mean error, and its root-mean-square error in a change, were: density 1% low and 5% (45 cases); Young's modulus 18% low and 21% (29 cases); index 1% high and 3% (34 cases); dielectric constant κ 3% low and 37% (76 cases); Tauc gap 13% low and 23% (31 cases, and 1 with no value). Over amorphous materials of all sorts, they were 1% high and 2% for 50 bond lengths, and 1% high and 13% for 53 coordination numbers. No formation energy or thermal conductivity was compared.", "properties": {"density": {"bar": "met", "least_change_taken_as_resolved": "12%"}, "Young's modulus": {"bar": "missed, with an error in a change of 21% (23% among films), against a bar of 11% and 64% for predicting no change", "least_change_taken_as_resolved": "26%"}, "refractive index": {"bar": "missed, with an error in a change of 4.1% among films, against a bar of 3.5% and 19% for predicting no change", "least_change_taken_as_resolved": "7%"}, "dielectric constant κ": {"bar": "missed, with an error in a change of 37% (45% among films), against a bar of 15% and 90% for predicting no change", "least_change_taken_as_resolved": "45%"}, "Tauc gap": {"bar": "missed, with an error in a change of 23%, against a bar of 9% and 39% for predicting no change", "least_change_taken_as_resolved": "26%"}, "mean bond length": {"bar": "missed, with an error in a change of 2.7% among films, against a bar of 2% and 22% for predicting no change", "least_change_taken_as_resolved": "4%"}, "mean coordination number": {"bar": "missed, with an error in a change of 13% (15% among films), against a bar of 10% and 69% for predicting no change", "least_change_taken_as_resolved": "17%"}}}, "density_g_per_cm3": {"mean": 2.915, "standard_error": 0.034, "cells": 6}, "youngs_modulus_gpa": {"mean": 122.381, "standard_error": 3.358, "cells": 5}, "refractive_index": {"mean": 1.619, "standard_error": 0.005, "cells": 4}, "static_dielectric_constant": {"mean": 7.506, "standard_error": 0.493, "cells": 4}, "tauc_gap_ev": {"mean": 5.942, "standard_error": 0.037, "cells": 4}, "mean_coordination": {"mean": 4.439, "standard_error": 0.05, "cells": 6}, "mean_bond_length_angstrom": {"mean": 1.767, "standard_error": 0.006, "cells": 6}, "formation_energy_ev_per_atom": {"mean": -3.111, "standard_error": 0.004, "cells": 6}, "reuss_lower_bound_on_youngs_modulus_gpa": 93.805, "neighbours": {"Al": {"O": {"number": 4.586, "median_distance_angstrom": 1.813}}, "O": {"Al": {"number": 1.981, "median_distance_angstrom": 1.813}, "Si": {"number": 0.717, "median_distance_angstrom": 1.638}}, "Si": {"O": {"number": 4.076, "median_distance_angstrom": 1.638}}}, "spectrum": {"note": "Near and below the gap it includes the defect states that so fast a quench leaves.", "photon_energy_ev": [4.9, 5.4, 5.9, 6.4, 6.9, 7.4, 7.9, 8.4, 8.9], "epsilon_2": [0.0, 0.005, 0.027, 0.071, 0.15, 0.295, 0.469, 0.648, 0.886]}, "notes_on_the_results": {"remarks": ["Cell 3 gave no elastic constants. They came out unstable, which this method's noise can cause.", "HSE06's highest filled and lowest empty levels at Γ, which may be a defect's, lie 5.00, 5.34, 5.60, 5.24 eV apart in the cells. It puts the six levels on each side of the gap 1.15 eV further apart, on average, than r²SCAN does.", "Tauc's line is fitted to the cells' mean r²SCAN spectrum of independent electrons, raised by that much, where α is 30,000 to 200,000 cm⁻¹. α first reaches 10,000 cm⁻¹ at 6.30 eV and 100,000 cm⁻¹ at 7.90 eV.", "The cells' own indices are 1.629, 1.605, 1.623, 1.618, and those cells' mean density is 2.901 g/cm³."]}, "run_times": ["melt and quench on the learned potential PET-MAD-S 1.6, 2 runs (98 atoms): 3,080 to 6,019 s each on 4 vCPUs (AMD EPYC, Intel Xeon).", "r²SCAN+rVV10 relaxation in VASP, 6 runs (98 to 103 atoms): 172 to 508 s each on 16 vCPUs (AMD EPYC, Intel Xeon).", "r²SCAN response to a field in VASP, 4 runs (98 to 103 atoms): 371 to 885 s each on 16 vCPUs (AMD EPYC, Intel Xeon).", "r²SCAN+rVV10 force constants in VASP, 4 runs (98 to 103 atoms): 312 to 561 s each on 16 vCPUs (AMD EPYC, Intel Xeon).", "r²SCAN+rVV10 elastic constants in VASP, 5 runs (98 to 103 atoms): 598 to 781 s each on 16 vCPUs (AMD EPYC, Intel Xeon).", "HSE06 levels in VASP, 4 runs (98 to 103 atoms): 103 to 508 s each on 16 vCPUs (AMD EPYC, Intel Xeon).", "r²SCAN optical spectrum in VASP, 4 runs (98 to 103 atoms): 369 to 544 s each on 16 vCPUs (AMD EPYC, Intel Xeon).", "melt and quench on the learned potential PET-MAD-S 1.6 (with VASP's single points, to correct its pressure), 4 runs (98 to 103 atoms): 3,840 to 7,487 s each on 4 vCPUs (AMD EPYC, Intel Xeon).", "r²SCAN+rVV10 elastic constants in VASP, with no result: 821 s on 16 vCPUs (AMD EPYC)."]}